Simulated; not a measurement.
{"formula": "Ac2MgNpS6", "space_group": "P2_1/c", "property": "electric field gradients and quadrupole couplings", "method": {"name": "r²SCAN+rVV10", "program": "dft", "known_error": "In our tests on 74 crystals, none a known magnet or with a U, 83 quadrupole couplings lay typically 10% from the measured ones, but small ones can be far off, and in four salts with nearly degenerate d orbitals Fe's Mössbauer splittings were mostly 1.6 to 3 times too large."}, "notes": ["The gradients are for atoms at rest. Vzz is the tensor's principal value of largest size. A coupling is the size of eQVzz/h, for the isotope's tabulated quadrupole moment Q (Stone, IAEA, INDC(NDS)-0833, 2021). A site's number counts its element's sites in the structure's order.", "Spin–orbit coupling is left out, which can move the gradients at and beside Np. In our tests it moved some heavy elements' by next to nothing, and Bi's in Bi₂Se₃ by over half.", "We haven't compared a gradient at Ac with measurement, so the known error doesn't cover it.", "The gradients are those of the magnetic state, whose order, uneven filling of the orbitals or slight distortion can give a site a gradient or an asymmetry that the structure's symmetry forbids. Where it makes a site's atoms differ, the largest is given. An NQR line leaves out the hyperfine field of that order, which would split it.", "The remaining notes are on the crystal's structure and ground state.", "A partly filled 5f shell has several states in r²SCAN, and a calculation can end in one that is up to 0.1 eV per atom above the lowest, with another gap and another ranking of the magnetic orders.", "The ground state's moments on neptunium are the spins alone, without the orbital moments that spin–orbit coupling brings. The real moments on neptunium, and their order, may be quite different, or they may vanish.", "r²SCAN puts the filled 5f levels of neptunium too high and the empty ones too low, so the real gap may be much wider than r²SCAN's.", "With spin–orbit coupling a gap in r²SCAN+rVV10 is usually too narrow, so it needn't be nearer the real one than the gap without.", "r²SCAN+rVV10 can choose the wrong magnetic order, or give one to a crystal that really has none."], "caution": "Some of these results are doubtful; see the notes after them.", "structure": {"cell": {"a": 6.796, "b": 7.411, "c": 11.899, "beta": 123.79}, "sites": [["Mg", "2a", 0, 0, 0], ["Ac", "4e", 0.2191, 0.0866, 0.7485], ["Np", "2d", 0.5, 0, 0.5], ["S", "4e", 0.1258, 0.1933, 0.4448], ["S", "4e", 0.2575, 0.6891, 0.4453], ["S", "4e", 0.3538, 0.03, 0.2431]], "relaxed_in": "r²SCAN+rVV10", "starting_structure": "a calculated one from the Alexandria database"}, "values": {"sites": {"Mg": {"Vzz_1e21_V_per_m2": 0.62, "asymmetry": 0.47, "Vzz_axis": "at 89° to its shortest bond (to S)", "isotope": "25Mg", "quadrupole_coupling_size_MHz": 2.97, "highest_NQR_line_MHz": 0.857}, "Ac": {"Vzz_1e21_V_per_m2": -16.5, "asymmetry": 0.11}, "Np": {"Vzz_1e21_V_per_m2": null}, "S1": {"Vzz_1e21_V_per_m2": -2.3, "asymmetry": 0.78, "isotope": "33S", "quadrupole_coupling_size_MHz": 3.86, "highest_NQR_line_MHz": 2.11}, "S2": {"Vzz_1e21_V_per_m2": -2.41, "asymmetry": 0.71, "isotope": "33S", "quadrupole_coupling_size_MHz": 4.05, "highest_NQR_line_MHz": 2.19}, "S3": {"Vzz_1e21_V_per_m2": 1.19, "asymmetry": 0.87, "isotope": "33S", "quadrupole_coupling_size_MHz": 1.99, "highest_NQR_line_MHz": 1.12}}}, "ground_state": {"method": "r²SCAN+rVV10", "program": "dft", "energy_above_hull_meV_per_atom": 52, "magnetic_order": "ferromagnetic"}, "notes_on_the_results": {"notes": ["In 10²¹ V/m², Vzz comes out as +9.47 (asymmetry 0.61) at Np. That isn't given as a value, since the f shell may be partly filled, and this calculation can't be relied on for which of its orbitals are filled.", "Where the asymmetry is near 1, Vzz's sign and axis say little."]}, "run_times": {"this_property": ["r²SCAN+rVV10 single point with electric field gradients (20 atoms, 96 k-points, spin-polarised): 4.6 min on 16 vCPUs (Intel Xeon)."]}}